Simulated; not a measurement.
{"formula": "Na2TlHoBr6", "space_group": "R3", "property": "effective masses", "method": {"name": "r²SCAN+rVV10 without spin–orbit coupling or phonons, as the bare bands' conductivity masses, averaged over each edge's carriers at 300 K", "program": "Our DFT code and BoltzTraP2 26.3.1"}, "notes": ["A carrier's mass is the harmonic mean over directions.", "The distance to the next band is the least at one k-point, among the states within 0.1 eV of the edge.", "Spin–orbit coupling on its heavy atoms can change the masses markedly.", "Real 4f levels, which are left out, can lie within the gap, and then take the place of a band edge.", "Coordinates of k are in the reciprocal axes of the conventional cell.", "The remaining notes are on the crystal's structure and ground state.", "Ho is calculated as trivalent, with its 4f electrons held in the core, so their moment and levels are left out. Its PAW file is pslibrary's, regenerated with an added f projector that was set by agreement with VASP.", "The gap in r²SCAN+rVV10 is usually too narrow, but the 4f levels that are left out, above all Pr's and Tb's, can really lie inside a wide gap, and make the real one narrower still.", "With spin–orbit coupling a gap in r²SCAN+rVV10 is usually too narrow, so it needn't be nearer the real one than the gap without.", "The ground state's values with spin–orbit coupling are our DFT code's without it, plus the changes that VASP finds in r²SCAN, since our DFT code can't add it with our PAW files that hold 4f electrons in the core."], "caution": "Some of these results are doubtful; see the notes after them.", "values": {"electron_mass_mₑ": 2.5, "electron_masses_by_direction_mₑ": {"in the ab plane": 2.3, "along c": 2.8}, "electron_density_of_states_mass_mₑ": 8.6, "effective_density_of_conduction_states_at_300_K_per_cm3": 6.3e+20, "conduction_bottom_at": "near k = (0.43, 0.14, 0.5)", "distance_to_the_next_conduction_band_eV": 0.01, "hole_mass_mₑ": 3.6, "hole_masses_by_direction_mₑ": {"in the ab plane": 2.7, "along c": 11}, "hole_density_of_states_mass_mₑ": 7.9, "effective_density_of_valence_states_at_300_K_per_cm3": 5.6e+20, "valence_top_at": "zone-boundary point k = (0, 0, 1.5)", "distance_to_the_next_valence_band_eV": 0.59}, "structure": {"cell": {"a": 7.406, "c": 20.262}, "sites": [["Na", "3a", 0, 0, 0], ["Na", "3a", 0, 0, 0.4822], ["Tl", "3a", 0, 0, 0.1943], ["Ho", "3a", 0, 0, 0.6737], ["Br", "9b", 0.0053, 0.321, 0.7462], ["Br", "9b", 0.0179, 0.6114, 0.2529]], "relaxed_in": "r²SCAN+rVV10", "starting_structure": "a calculated one from the Alexandria database"}, "ground_state": {"method": "r²SCAN+rVV10", "program": "our DFT code", "energy_above_hull_meV_per_atom": 20, "magnetic_order_without_4f_moments": "none"}, "notes_on_the_results": {"notes": ["The remaining notes are on the crystal's structure and ground state.", "The ground state's band edges weren't searched for again with spin–orbit coupling, so its gap with that may be too wide."], "on_the_method": {"known_error": "We have no test on bands as narrow as its holes', whose masses depend strongly on the functional, and whose real carriers often hop as small polarons."}}, "run_times": {"this_property": ["Our DFT code, r²SCAN+rVV10 single point with band energies, 3 runs (10 atoms, 3×3×3 k-mesh): from 9 s (bands at 2 k-points) to 23 s (bands at 35 k-points) on 4 vCPUs (Intel Xeon), summing to 43 s.", "Our DFT code, r²SCAN+rVV10 single point with band energies, 4 runs (10 atoms, 3×3×3 k-mesh): from 9 s (bands at 265 k-points) to 84 s (bands at 320 k-points) on 16 vCPUs, summing to 2.1 min.", "BoltzTraP2, band interpolation and Boltzmann transport (10 atoms, 4 bands, 538 irreducible k-points): 23 s on 4 vCPUs (AMD EPYC).", "Together these used 39 vCPU-minutes."]}}